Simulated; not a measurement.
{"material": "amorphous Hf₀.₆Sc₀.₄O₁.₈ on monolayer MoTe₂", "family": "amorphous insulators on monolayer channels", "design": {"channel": "MoTe2", "host": "Hf", "guest": "Sc", "share": 0.4, "nitrogen": 0}, "what": "one periodic stack of amorphous Hf₀.₆Sc₀.₄O₁.₈ and monolayer MoTe₂, with two interfaces", "formula": "Hf30Mo12Sc20H8O94Te24", "method": "A stack is periodic, with one perfect trigonal prismatic sheet of 12 formula units between the two faces of a film of the insulator. The film was melted and quenched alone by the learned potential PET-MAD, with every mass set to 25 u, and four hydrogens on each face, which extra anions balance (two H₂O in an oxide). Restraints kept it within 21 Å, the anions apart, and each hydrogen on an anion near its face. That potential, with D3's dispersion, laid the sheet on the film and set the stack's height. Then r²SCAN+rVV10 relaxed its atoms for up to about eight steps at Γ, and r²SCAN at one other k-point lined up the sheet and the film's middle by the potentials at their atoms. The insulator's edges are medians over 6 cells of the glass alone, which PET-MAD quenched and r²SCAN relaxed. They are from PBE0 with 1/ε∞ of exact exchange, in one snapshot of PET-MAD's zero-point and 300 K vibrations. The sheet is cut from the 2H crystal, as r²SCAN+rVV10 relaxes that. Its edges are the free sheet's in HSE06, each moved as spin–orbit coupling moves r²SCAN's. The code is our DFT code, but for the crystal, the spin–orbit shifts and the glass's ε∞, which are VASP's.", "check_against_measurements": {"summary": "This method failed its check, against 20 barriers for holes by photoemission on MoS₂ and WS₂ of one or more layers. A change of insulator was 1.31 eV off (root mean square), where 0.5 was allowed and predicting no change gives 1.28. The values were 1.0 eV off, and the worst, one each of TiO₂ and ZnO, 2.5 eV. Three changes of channel on silica were 0.95 eV off, against 0.57. Six conduction edges by internal photoemission were from 0.4 eV too low to 1.4 eV too high. These figures are from before hydrogen was tethered to the anions in the melt. The channel's gap, which the barrier for electrons subtracts, is unchecked, as are the density, the permittivity and the bonds.", "properties": {}}, "caveats": ["The barriers rest on the dipoles of the film's faces, which the potential and the assumed amount of hydrogen set, and the standard errors leave that out. The potential feels no long-range field, and nothing keeps a film unpolarised. So a stack's barriers are for the film's middle, between faces whose own can differ by 2 eV. An insulator that is grown on a sheet may meet it quite differently, and its screening of the sheet's gap isn't included.", "A stack has a gap if r²SCAN gives it over 0.3 eV at its one k-point. The others are averaged in, and the mean is unsound if they are the majority.", "By our own rule, a cell is partly crystallised if its cations' strongest Bragg peak is over half a perfect crystal's. Glassy ones have 0.15 to 0.4 of it, and some lie between.", "The hybrid's gaps of these glasses can miss those of real films by about 2 eV either way. Silica's is 9.9 eV against a measured 8.9 (Afanas'ev and Stesmans, 2000).", "The quick quench leaves defects in some films, such as molecules of water, or silicon with under four anions."], "this_stack": {"electron_barrier_ev": 1.81, "hole_barrier_ev": 2.89, "r2scan_gap_at_one_k_point_ev": 1.5}, "mean_of_all_stacks": {"electron_barrier_ev": 2.076, "hole_barrier_ev": 2.625, "percent_with_a_gap": 100.0}, "partly_crystallised": false, "strongest_bragg_peak_of_the_cations": 0.231, "closest_pair_across_without_hydrogen": {"atoms": "Te–O", "angstrom": 2.88}, "hydrogens_on_no_anion": 0, "oxygens_with_two_or_more_hydrogens": 0, "quench_ps": 14.4, "structure_from_learned_potential": {"lattice_angstrom": [[12.271, 0.0, 0.0], [-6.135, 10.627, 0.0], [0.0, 0.0, 23.653]], "sites_fractional": [["Mo", 0.1628, 0.666, 0.0644], ["Te", 0.8289, 0.3324, 0.9889], ["Te", 0.8314, 0.335, 0.1416], ["Mo", 0.3276, 0.9999, 0.0656], ["Te", 0.9938, 0.6651, 0.9904], ["Te", 0.9964, 0.6678, 0.1409], ["Mo", 0.164, 0.1662, 0.0666], ["Te", 0.8278, 0.833, 0.9876], ["Te", 0.8273, 0.8355, 0.137], ["Mo", 0.3314, 0.5019, 0.0655], ["Te", 1.0, 0.1669, 0.9902], ["Te", 0.9948, 0.1666, 0.1407], ["Mo", 0.4961, 0.8341, 0.0646], ["Te", 0.1645, 0.4992, 0.9886], ["Te", 0.1636, 0.5009, 0.1403], ["Mo", 0.4979, 0.3342, 0.0685], ["Te", 0.1631, 0.0017, 0.9885], ["Te", 0.1601, 0.9975, 0.1418], ["Mo", 0.6607, 0.6663, 0.0642], ["Te", 0.3335, 0.3341, 0.9925], ["Te", 0.3291, 0.3345, 0.143], ["Mo", 0.8282, 0.0017, 0.0633], ["Te", 0.4951, 0.6671, 0.9882], ["Te", 0.4976, 0.6694, 0.1415], ["Mo", 0.6634, 0.1678, 0.0657], ["Te", 0.3288, 0.8341, 0.9888], ["Te", 0.3282, 0.8323, 0.1405], ["Mo", 0.8284, 0.4989, 0.0656], ["Te", 0.4955, 0.1684, 0.9907], ["Te", 0.4958, 0.1646, 0.1424], ["Mo", 0.9957, 0.8347, 0.064], ["Te", 0.6591, 0.4964, 0.9905], ["Te", 0.6657, 0.5041, 0.1421], ["Mo", 0.997, 0.3343, 0.0648], ["Te", 0.6616, 0.0015, 0.988], ["Te", 0.6632, 0.0006, 0.1404], ["O", 0.6366, 0.8561, 0.4423], ["O", 0.7116, 0.5977, 0.6408], ["Sc", 0.2086, 0.5626, 0.3182], ["O", 0.6283, 0.3112, 0.387], ["O", 0.7757, 0.2798, 0.5416], ["O", 0.7314, 0.0687, 0.6273], ["Hf", 0.1126, 0.9397, 0.6421], ["O", 0.7013, 0.8039, 0.3223], ["O", 0.9478, 0.7148, 0.7791], ["O", 0.3151, 0.0317, 0.6381], ["O", 0.2049, 0.138, 0.343], ["Hf", 0.7994, 0.6048, 0.4698], ["O", 0.6854, 0.6501, 0.7566], ["Sc", 0.1648, 0.3944, 0.455], ["O", 0.9151, 0.7905, 0.5013], ["Hf", 0.6588, 0.1951, 0.6108], ["Hf", 0.0931, 0.8957, 0.7928], ["O", 0.5713, 0.2848, 0.5553], ["Sc", 0.4046, 0.6439, 0.4198], ["O", 0.0717, 0.0853, 0.6201], ["O", 0.8417, 0.898, 0.5798], ["O", 0.4499, 0.3441, 0.3052], ["O", 0.2022, 0.7271, 0.3507], ["O", 0.0455, 0.0027, 0.835], ["O", 0.2621, 0.7065, 0.605], ["Sc", 0.9415, 0.2516, 0.3383], ["O", 0.2174, 0.587, 0.4508], ["O", 0.7834, 0.2738, 0.682], ["O", 0.7468, 0.6197, 0.3934], ["O", 0.4204, 0.0526, 0.3593], ["O", 0.1151, 0.3044, 0.2953], ["Hf", 0.029, 0.0555, 0.379], ["O", 0.2517, 0.3378, 0.5125], ["O", 0.0423, 0.2355, 0.4094], ["O", 0.9285, 0.5547, 0.6806], ["O", 0.7162, 0.1636, 0.7823], ["Hf", 0.0498, 0.1646, 0.8347], ["Sc", 0.8905, 0.1794, 0.4677], ["O", 0.5582, 0.0661, 0.6824], ["O", 0.1479, 0.0965, 0.4507], ["O", 0.998, 0.3866, 0.48], ["Hf", 0.5616, 0.9078, 0.6437], ["O", 0.1679, 0.8377, 0.6954], ["Sc", 0.323, 0.6385, 0.6707], ["Hf", 0.08, 0.1629, 0.7018], ["O", 0.9023, 0.0648, 0.3254], ["O", 0.3238, 0.2164, 0.5667], ["Hf", 0.3555, 0.401, 0.7409], ["Sc", 0.2857, 0.3367, 0.3359], ["O", 0.6878, 0.6854, 0.5282], ["O", 0.9032, 0.8118, 0.2449], ["O", 0.92, 0.7994, 0.6685], ["O", 0.8779, 0.9928, 0.4332], ["O", 0.5058, 0.5706, 0.3826], ["O", 0.2144, 0.3323, 0.6744], ["O", 0.0254, 0.4538, 0.3591], ["O", 0.8324, 0.4543, 0.4592], ["O", 0.8076, 0.2867, 0.3038], ["Hf", 0.5724, 0.9561, 0.4922], ["Hf", 0.5762, 0.4497, 0.3729], ["O", 0.083, 0.6397, 0.5157], ["Sc", 0.5281, 0.6489, 0.3082], ["O", 0.9921, 0.6888, 0.4312], ["O", 0.4049, 0.5822, 0.7379], ["O", 0.0917, 0.5353, 0.2564], ["Hf", 0.8148, 0.7161, 0.3149], ["Sc", 0.7817, 0.8733, 0.4959], ["O", 0.4513, 0.1412, 0.7544], ["Sc", 0.4237, 0.3375, 0.4945], ["O", 0.7131, 0.449, 0.7464], ["O", 0.0144, 0.4453, 0.6048], ["O", 0.9247, 0.2091, 0.8682], ["O", 0.3483, 0.5067, 0.2755], ["O", 0.969, 0.8732, 0.3571], ["O", 0.7662, 0.5968, 0.8704], ["O", 0.8212, 0.5531, 0.5549], ["O", 0.6091, 0.4442, 0.466], ["Hf", 0.3676, 0.9775, 0.7103], ["Sc", 0.315, 0.3738, 0.6044], ["O", 0.2627, 0.4615, 0.3828], ["O", 0.7938, 0.1518, 0.394], ["Hf", 0.8489, 0.7342, 0.5878], ["Hf", 0.1459, 0.1417, 0.53], ["O", 0.4911, 0.4669, 0.5619], ["Hf", 0.977, 0.4167, 0.6871], ["O", 0.4567, 0.4043, 0.8048], ["Hf", 0.8253, 0.6302, 0.7132], ["Hf", 0.5873, 0.735, 0.7427], ["Sc", 0.0433, 0.5512, 0.4295], ["O", 0.6663, 0.3188, 0.8337], ["O", 0.5325, 0.8335, 0.5608], ["O", 0.4121, 0.6263, 0.503], ["O", 0.1181, 0.019, 0.7203], ["O", 0.277, 0.9294, 0.7911], ["O", 0.7591, 0.0314, 0.5178], ["O", 0.5936, 0.2867, 0.6595], ["Sc", 0.888, 0.0776, 0.5928], ["Sc", 0.2889, 0.7104, 0.5212], ["O", 0.9536, 0.2046, 0.6637], ["Sc", 0.1113, 0.6838, 0.6457], ["Sc", 0.6385, 0.4891, 0.8145], ["O", 0.9454, 0.4855, 0.8563], ["Sc", 0.9323, 0.4788, 0.2921], ["O", 0.6421, 0.5664, 0.2958], ["O", 0.4132, 0.162, 0.4762], ["O", 0.1623, 0.986, 0.5484], ["O", 0.5878, 0.9753, 0.3439], ["Hf", 0.588, 0.4222, 0.6173], ["O", 0.5221, 0.0393, 0.5683], ["Hf", 0.8595, 0.3068, 0.8323], ["O", 0.0402, 0.7748, 0.5905], ["Sc", 0.0768, 0.7852, 0.3614], ["O", 0.4138, 0.829, 0.447], ["O", 0.1939, 0.9177, 0.422], ["Hf", 0.3143, 0.1065, 0.4006], ["O", 0.5689, 0.7807, 0.8188], ["O", 0.2883, 0.8833, 0.5237], ["O", 0.4089, 0.7129, 0.339], ["O", 0.5462, 0.7319, 0.6528], ["Hf", 0.9388, 0.6413, 0.8585], ["O", 0.678, 0.9235, 0.7146], ["O", 0.4495, 0.3967, 0.67], ["Hf", 0.3654, 0.0641, 0.5538], ["O", 0.3902, 0.3154, 0.4072], ["Sc", 0.392, 0.8696, 0.3664], ["Hf", 0.629, 0.251, 0.7415], ["O", 0.149, 0.5678, 0.6991], ["O", 0.0845, 0.8105, 0.867], ["O", 0.1925, 0.2657, 0.8869], ["Hf", 0.6532, 0.2958, 0.4751], ["O", 0.3486, 0.5449, 0.6077], ["O", 0.9277, 0.6361, 0.3146], ["O", 0.4069, 0.8325, 0.6956], ["Hf", 0.1029, 0.8187, 0.499], ["O", 0.0033, 0.1769, 0.5307], ["Hf", 0.5191, 0.6533, 0.568], ["O", 0.1832, 0.2597, 0.7739], ["O", 0.933, 0.097, 0.7593], ["Hf", 0.7322, 0.9541, 0.3687], ["O", 0.6088, 0.1193, 0.4541], ["Hf", 0.9273, 0.4606, 0.5405], ["Hf", 0.7964, 0.1156, 0.7182], ["O", 0.956, 0.3359, 0.7637], ["Sc", 0.6444, 0.1634, 0.3577], ["H", 0.3319, 0.4791, 0.2367], ["H", 0.4876, 0.3834, 0.2698], ["H", 0.1049, 0.2804, 0.256], ["H", 0.9279, 0.8995, 0.2474], ["H", 0.276, 0.3049, 0.871], ["H", 0.3306, 0.9824, 0.8209], ["H", 0.6049, 0.2535, 0.8579], ["H", 0.5968, 0.8504, 0.844]]}, "structure_after_r2scan": {"lattice_angstrom": [[12.271, 0.0, 0.0], [-6.135, 10.627, 0.0], [0.0, 0.0, 23.653]], "sites_fractional": [["Mo", 0.122, 0.5934, 0.0651], ["Te", 0.7851, 0.2614, 0.987], ["Te", 0.7854, 0.2616, 0.1398], ["Mo", 0.2806, 0.9236, 0.0655], ["Te", 0.9534, 0.5988, 0.9915], ["Te", 0.9503, 0.5938, 0.1393], ["Mo", 0.1225, 0.0943, 0.0672], ["Te", 0.7861, 0.7638, 0.9864], ["Te", 0.7775, 0.7565, 0.1387], ["Mo", 0.2813, 0.4234, 0.0632], ["Te", 0.9556, 0.0944, 0.9902], ["Te", 0.9496, 0.0943, 0.1397], ["Mo", 0.4514, 0.7651, 0.0629], ["Te", 0.1187, 0.4284, 0.9866], ["Te", 0.1189, 0.4255, 0.1408], ["Mo", 0.4538, 0.2623, 0.0662], ["Te", 0.1193, 0.9318, 0.9892], ["Te", 0.118, 0.9265, 0.1435], ["Mo", 0.6199, 0.5917, 0.0608], ["Te", 0.2875, 0.2574, 0.9899], ["Te", 0.2875, 0.2635, 0.1424], ["Mo", 0.7809, 0.9251, 0.0638], ["Te", 0.4491, 0.5932, 0.9871], ["Te", 0.4537, 0.5954, 0.1356], ["Mo", 0.6207, 0.0935, 0.0638], ["Te", 0.283, 0.7611, 0.9874], ["Te", 0.2855, 0.7594, 0.1416], ["Mo", 0.7808, 0.4249, 0.0633], ["Te", 0.4497, 0.0924, 0.99], ["Te", 0.4525, 0.0921, 0.1404], ["Mo", 0.9515, 0.7674, 0.0654], ["Te", 0.6148, 0.4222, 0.9862], ["Te", 0.6202, 0.4302, 0.1406], ["Mo", 0.9527, 0.2644, 0.0633], ["Te", 0.6186, 0.9284, 0.9864], ["Te", 0.6172, 0.927, 0.1406], ["O", 0.6486, 0.8742, 0.4423], ["O", 0.7217, 0.615, 0.6426], ["Sc", 0.2257, 0.5864, 0.3195], ["O", 0.6407, 0.3287, 0.387], ["O", 0.7851, 0.2933, 0.5414], ["O", 0.7416, 0.0847, 0.6279], ["Hf", 0.1215, 0.9509, 0.6426], ["O", 0.7146, 0.8226, 0.3256], ["O", 0.9544, 0.7378, 0.782], ["O", 0.326, 0.0489, 0.6372], ["O", 0.2182, 0.1569, 0.3432], ["Hf", 0.8077, 0.619, 0.4693], ["O", 0.6939, 0.6661, 0.7596], ["Sc", 0.1774, 0.4128, 0.455], ["O", 0.9235, 0.803, 0.5009], ["Hf", 0.668, 0.2097, 0.6109], ["Hf", 0.1023, 0.9153, 0.801], ["O", 0.5832, 0.3019, 0.5559], ["Sc", 0.4202, 0.6629, 0.4209], ["O", 0.0843, 0.0991, 0.6206], ["O", 0.8546, 0.9147, 0.5794], ["O", 0.465, 0.3668, 0.3046], ["O", 0.2235, 0.755, 0.3466], ["O", 0.0695, 0.0317, 0.843], ["O", 0.2724, 0.7165, 0.6043], ["Sc", 0.9564, 0.2726, 0.3373], ["O", 0.2261, 0.6058, 0.449], ["O", 0.793, 0.2868, 0.6829], ["O", 0.7636, 0.6369, 0.3923], ["O", 0.4333, 0.0714, 0.3593], ["O", 0.1296, 0.3259, 0.2957], ["Hf", 0.0421, 0.0738, 0.3787], ["O", 0.2625, 0.354, 0.5126], ["O", 0.0561, 0.2554, 0.4091], ["O", 0.9393, 0.5737, 0.6866], ["O", 0.7209, 0.1747, 0.7819], ["Hf", 0.0598, 0.1865, 0.8362], ["Sc", 0.9026, 0.1969, 0.4678], ["O", 0.5624, 0.0793, 0.6793], ["O", 0.1617, 0.1157, 0.4508], ["O", 0.0088, 0.4018, 0.4814], ["Hf", 0.5751, 0.9231, 0.6455], ["O", 0.1826, 0.8478, 0.69], ["Sc", 0.3321, 0.6523, 0.6721], ["Hf", 0.0911, 0.1729, 0.7032], ["O", 0.9154, 0.0839, 0.3258], ["O", 0.3348, 0.2308, 0.565], ["Hf", 0.3653, 0.4136, 0.7405], ["Sc", 0.2993, 0.3558, 0.3357], ["O", 0.6969, 0.702, 0.5289], ["O", 0.9048, 0.8497, 0.2452], ["O", 0.9297, 0.8143, 0.6684], ["O", 0.8916, 0.011, 0.4337], ["O", 0.5214, 0.5893, 0.384], ["O", 0.2256, 0.3416, 0.6745], ["O", 0.0398, 0.4769, 0.3582], ["O", 0.8423, 0.4701, 0.4598], ["O", 0.8242, 0.3103, 0.3031], ["Hf", 0.5838, 0.9737, 0.4936], ["Hf", 0.5911, 0.4692, 0.3723], ["O", 0.0892, 0.6527, 0.5173], ["Sc", 0.5437, 0.6687, 0.3092], ["O", 0.0069, 0.7053, 0.4302], ["O", 0.4144, 0.5945, 0.7377], ["O", 0.1117, 0.554, 0.2564], ["Hf", 0.832, 0.7402, 0.3133], ["Sc", 0.7922, 0.8899, 0.4959], ["O", 0.46, 0.1556, 0.7528], ["Sc", 0.4342, 0.3544, 0.4937], ["O", 0.7221, 0.4658, 0.7478], ["O", 0.0167, 0.4672, 0.6089], ["O", 0.9283, 0.2199, 0.8702], ["O", 0.362, 0.5264, 0.2777], ["O", 0.9839, 0.8918, 0.3579], ["O", 0.7725, 0.6031, 0.8732], ["O", 0.8259, 0.5641, 0.5563], ["O", 0.6202, 0.4615, 0.4656], ["Hf", 0.374, 0.9883, 0.7085], ["Sc", 0.3265, 0.3868, 0.605], ["O", 0.2789, 0.481, 0.3843], ["O", 0.8092, 0.1737, 0.3934], ["Hf", 0.8569, 0.7486, 0.5883], ["Hf", 0.1557, 0.157, 0.5301], ["O", 0.5023, 0.4826, 0.5617], ["Hf", 0.9832, 0.4353, 0.6919], ["O", 0.464, 0.4157, 0.8049], ["Hf", 0.835, 0.6498, 0.716], ["Hf", 0.5954, 0.749, 0.7437], ["Sc", 0.0476, 0.5619, 0.4306], ["O", 0.6703, 0.3297, 0.8337], ["O", 0.55, 0.8518, 0.5621], ["O", 0.4193, 0.643, 0.5048], ["O", 0.1239, 0.0251, 0.7219], ["O", 0.2863, 0.9551, 0.791], ["O", 0.7714, 0.0491, 0.5177], ["O", 0.6108, 0.3076, 0.6597], ["Sc", 0.8986, 0.0932, 0.5933], ["Sc", 0.2962, 0.7249, 0.52], ["O", 0.9645, 0.2136, 0.6648], ["Sc", 0.1174, 0.6915, 0.6416], ["Sc", 0.6449, 0.5016, 0.8162], ["O", 0.9507, 0.4954, 0.8501], ["Sc", 0.951, 0.5034, 0.2891], ["O", 0.6577, 0.5881, 0.2955], ["O", 0.4304, 0.1809, 0.4756], ["O", 0.1712, 0.0003, 0.5474], ["O", 0.6036, 0.9969, 0.3427], ["Hf", 0.6019, 0.4403, 0.6167], ["O", 0.5322, 0.0572, 0.5654], ["Hf", 0.8605, 0.3132, 0.8341], ["O", 0.0472, 0.7883, 0.5898], ["Sc", 0.0933, 0.8054, 0.3608], ["O", 0.4268, 0.8472, 0.448], ["O", 0.2064, 0.9365, 0.4226], ["Hf", 0.3279, 0.1251, 0.4005], ["O", 0.5729, 0.7935, 0.8189], ["O", 0.2957, 0.8958, 0.5243], ["O", 0.4265, 0.733, 0.3412], ["O", 0.558, 0.7462, 0.6541], ["Hf", 0.9444, 0.6495, 0.8595], ["O", 0.6899, 0.9392, 0.7154], ["O", 0.462, 0.4107, 0.67], ["Hf", 0.3734, 0.0782, 0.5531], ["O", 0.4031, 0.3329, 0.4068], ["Sc", 0.4083, 0.8903, 0.3661], ["Hf", 0.6379, 0.2666, 0.7416], ["O", 0.1584, 0.5806, 0.7001], ["O", 0.091, 0.8179, 0.8705], ["O", 0.1942, 0.3158, 0.885], ["Hf", 0.6603, 0.3082, 0.4751], ["O", 0.3607, 0.5578, 0.61], ["O", 0.947, 0.663, 0.3106], ["O", 0.4182, 0.8458, 0.6968], ["Hf", 0.1118, 0.8338, 0.4984], ["O", 0.0139, 0.1925, 0.5311], ["Hf", 0.5279, 0.6684, 0.5696], ["O", 0.1938, 0.2717, 0.774], ["O", 0.9448, 0.1086, 0.7613], ["Hf", 0.7457, 0.9744, 0.3693], ["O", 0.6232, 0.1354, 0.4531], ["Hf", 0.9338, 0.4741, 0.5411], ["Hf", 0.811, 0.1318, 0.7201], ["O", 0.9581, 0.3376, 0.7645], ["Sc", 0.6612, 0.1847, 0.3558], ["H", 0.3489, 0.5061, 0.2379], ["H", 0.5029, 0.4078, 0.2693], ["H", 0.1302, 0.3338, 0.255], ["H", 0.9193, 0.9345, 0.2474], ["H", 0.2812, 0.3531, 0.8737], ["H", 0.3486, 0.0331, 0.8087], ["H", 0.607, 0.2656, 0.8577], ["H", 0.5362, 0.8305, 0.842]]}, "definitions": "The barrier for holes is the channel's valence edge less the insulator's, and that for electrons is the insulator's conduction edge less the channel's. By our own rule, the glass's valence edge passes over one filled level for every 20 anions, which in oxides usually puts it 0.2 to 0.7 eV under the highest, and with nitrogen can put it further. Its conduction edge passes over up to as many empty levels that are spread over fewer than ten atoms.", "run_times": ["r²SCAN and HSE06 on the channel in our DFT code, 2 runs (3 to 12 atoms): 17 to 235 s each on 16 vCPUs (AMD EPYC, Intel Xeon).", "melt, quench and vibrations of the glass with PET-MAD, 6 runs (98 atoms): 1,134 to 1,281 s each on 4 vCPUs (Intel Xeon).", "r²SCAN relaxation of the glass in our DFT code, 6 runs (98 atoms): 154 to 332 s each on 16 vCPUs (AMD EPYC, Intel Xeon).", "levels of the glass in our DFT code, once with HSE06 and twice with dielectric-dependent PBE0, 6 runs (98 atoms): 350 to 711 s each on 16 vCPUs (AMD EPYC, Intel Xeon).", "melt and quench of the film with PET-MAD, 16 runs (152 atoms): 2,460 to 2,853 s each on 4 vCPUs (AMD EPYC).", "relaxation of the sheet on the film with PET-MAD and D3, 16 runs (188 atoms): 469 to 1,089 s each on 4 vCPUs (AMD EPYC).", "r²SCAN+rVV10 relaxation of the stack in our DFT code, 16 runs (188 atoms): 131 to 362 s each on 16 vCPUs (AMD EPYC, Intel Xeon)."]}